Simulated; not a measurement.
{"formula": "Cs8I4Cl3F", "space_group": "R-3m", "property": "Bader charges", "method": {"name": "r²SCAN+rVV10, with Bader's analysis of the density", "program": "our DFT code", "known_error": "In our tests on over 100 crystals, our DFT code's and VASP's mean charges of an element differed by 0.01 e in the median, and by about 0.3 e at most, in perchlorates, where our DFT code's match a calculation with all the electrons."}, "notes": ["A Bader charge is not an oxidation state: in a salt it's usually smaller, and in an alloy it also counts how the atoms share the space.", "Our own script averages the atoms' charges, and gives any maximum of the density on a bond between two like atoms of a non-metal or metalloid to those atoms.", "The values leave out spin–orbit coupling.", "The remaining notes are on the crystal's structure and ground state.", "The gap of a halide in r²SCAN+rVV10 is typically 25 to 35% too narrow, by our tests.", "With spin–orbit coupling a gap in r²SCAN+rVV10 is usually too narrow, so it needn't be nearer the real one than the gap without."], "values": {"mean_charges_e": {"Cs": 0.83, "I": -0.8, "Cl": -0.86, "F": -0.9}, "mean_basin_volumes_Å3": {"Cs": 40.6, "I": 61.8, "Cl": 39.4, "F": 23.1}}, "structure": {"cell": {"a": 10.092, "c": 24.97}, "sites": [["Cs", "6c", 0, 0, 0.2391], ["Cs", "18h", 0.1567, 0.8433, 0.5686], ["I", "3a", 0, 0, 0], ["I", "9e", 0.5, 0, 0], ["Cl", "9d", 0.5, 0, 0.5], ["F", "3b", 0, 0, 0.5]], "relaxed_in": "r²SCAN+rVV10", "starting_structure": "a calculated one from the Alexandria database"}, "ground_state": {"method": "r²SCAN+rVV10", "program": "our DFT code", "energy_above_hull_meV_per_atom": 73, "magnetic_order": "none"}, "notes_on_the_results": {"notes": ["The basins leave out 3% of the cell, where the density is under 0.001 electrons per bohr³."]}, "run_times": {"this_property": ["Our DFT code, r²SCAN+rVV10 single point with Bader charges (16 atoms, 4×4×4 k-mesh): 9 s on 16 vCPUs (AMD EPYC)."]}}